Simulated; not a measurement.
{"formula": "V3RuIr2", "space_group": "P4/mmm", "property": "Mössbauer parameters", "of": {"nucleus": "193Ir"}, "method": {"name": "r²SCAN", "program": "dft", "known_error": "These runs use the DFT code's usual PAW data, as the ground state did."}, "notes": ["The hyperfine field rests on the calculated magnetic order, leaves out its orbital and dipolar parts, which can be as large, and isn't given as a value. It has hardly been tested at this nucleus, and may be several times off.", "Spin–orbit coupling is left out, which can move the gradients at and beside Ir. In our tests it moved some heavy elements' by next to nothing, and Bi's in Bi₂Se₃ by over half.", "The gradients are those of the magnetic state, whose order, uneven filling of the orbitals or slight distortion can give a site a gradient or an asymmetry that the structure's symmetry forbids.", "The remaining notes are on the crystal's structure and ground state.", "r²SCAN can give a metal moments that are too large, or that the real one lacks, and can choose the wrong order."], "values": {"sites": {"Ir": {"isomer_shift_mm_per_s": 1.25, "quadrupole_splitting_mm_per_s": 1.51, "Vzz_1e21_V_per_m2": 9.79, "asymmetry": 0, "Vzz_axis": "along c", "contact_hyperfine_field_T": null}}}, "structure": {"cell": {"a": 2.789, "c": 10.53}, "sites": [["V", "1a", 0, 0, 0], ["V", "2g", 0, 0, 0.3393], ["Ru", "1d", 0.5, 0.5, 0.5], ["Ir", "2h", 0.5, 0.5, 0.1722]], "relaxed_in": "r²SCAN", "starting_structure": "a calculated one from the Alexandria database"}, "ground_state": {"method": "r²SCAN", "program": "dft", "energy_above_hull_meV_per_atom": 86, "magnetic_order": "antiferromagnetic"}, "notes_on_the_results": {"notes": ["The parameters are for atoms at rest. Velocities are for the γ ray of 73 keV. The splitting has the sign of eQVzz, for the ground level's tabulated quadrupole moment Q of +751 mb (Stone, IAEA, INDC(NDS)-0833, 2021).", "At Ir the calculation gives a contact hyperfine field of size 19.2 T.", "By Löwdin's projections in the DFT code, Ir's d orbitals hold 7.95 electrons, and dxy + dx²−y² − (dxz + dyz)/2 − dz² is −0.04, with z along the axis of Vzz. These counts move charge from anions to cations, so they compare only between sites with like neighbours, and to about 0.03 electron. A positive imbalance makes Vzz more positive, but uneven p orbitals, which aren't counted, often outweigh it.", "The isomer shift is against Ir metal, from the density at the nucleus by a straight line that is fitted to the measured shifts of 7 sites. So few sites make the known error itself unsure, and five of them are complex ions, which we calculated in salts of our own choice."]}, "run_times": {"this_property": ["r²SCAN single point with electric field gradients (6 atoms, 4,840 k-points, spin-polarised): 3.1 min on 4 vCPUs (Intel Xeon).", "r²SCAN single point with electric field gradients on a coarser k-mesh as a check (6 atoms, 2,312 k-points, spin-polarised): 3.8 min on 4 vCPUs (Intel Xeon).", "r²SCAN single point (6 atoms, 1,296 k-points, spin-polarised): 2.8 min on 4 vCPUs (Intel Xeon).", "Together these used 39 vCPU-minutes."]}}